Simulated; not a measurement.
{"material": "amorphous Ba₀.₈Al₀.₂O₁.₁ on 4H-SiC", "family": "amorphous insulators on GaN and silicon carbide", "design": {"channel": "4H-SiC", "host": "Ba", "guest": "Al", "share": 0.2, "nitrogen": 0}, "what": "one periodic stack of amorphous Ba₀.₈Al₀.₂O₁.₁ and 4H-SiC(0001), with two interfaces", "formula": "Al8Ba32C120H24O56Si120", "method": "Quenched from the melt with the learned potential PET-MAD, and partly relaxed in r²SCAN with the channel's inner planes held. The barriers use this stack's line-up, HSE06 edges for the channel, and dielectric-dependent PBE0 edges for the vibrating glass. The channel is two mirrored halves, whose backs are capped with hydrogen and face each other across a gap.", "check_against_measurements": {"summary": "Barriers for holes were compared with 18 photoemission values from three groups, mostly of simple oxides on GaN. A change of insulator within one group's values was 0.63 eV off, against 1.03 eV for predicting no change, but among the metal oxides alone it was hardly better than predicting no change. Barriers for electrons failed the same check (1.6 eV off, no better than no change), and oxynitrides, the interface's own dipole and the other properties are unchecked.", "properties": {"barrier for holes": {"bar": "missed, with an error in a change of 0.63 eV, where 0.5 was allowed and predicting no change gives 1.03", "least_change_taken_as_resolved": "0.65 eV"}}, "failed": {"barrier for electrons": "an error in a change of 1.63 eV, against a bar of 0.50 and 1.60 for predicting no change"}}, "known_limit": "Against 12 measured cases on GaN and SiC, ten of this method's conduction edges were within about 0.8 eV, as often high as low. MgO's was about 3 eV too low, and that of an oxide of Al and Ti 1.5 eV too high. So a change in the barrier for electrons between insulators was no better than predicting none.", "caveats": ["By our own rule, a cell is partly crystallised if its cations' strongest Bragg peak is over half a perfect crystal's. Glassy ones have 0.15 to 0.4 of it, and some lie between.", "The hybrid's gaps of these glasses can miss those of real films by about 2 eV either way. Silica's is 9.9 eV against a measured 8.9 (Afanas'ev and Stesmans, 2000), and MgO's barriers on GaN are 2.3 eV for holes and 0.1 for electrons, against a measured 1.2 and 2.8 (Supardan and colleagues, 2019)."], "quench_ps": 13.8, "partly_crystallised": false, "strongest_bragg_peak_of_the_cations": 0.326, "barriers_ev": {"electrons": 0.107, "holes": 1.23}, "r2scan_gap_at_one_k_point_ev": 1.926, "largest_force_left_ev_angstrom": 0.266, "structure_from_learned_potential": {"lattice_angstrom": [[9.228, 5.328, 0.0], [-9.228, 5.328, 0.0], [0.0, 0.0, 49.604]], "sites_fractional": [["Si", 0.9998, 0.5019, 0.5517], ["Si", 0.1678, 0.8358, 0.5519], ["Si", 0.9977, 0.9975, 0.5545], ["Si", 0.166, 0.3339, 0.5517], ["Si", 0.3357, 0.6724, 0.5532], ["Si", 0.3299, 0.1677, 0.5526], ["Si", 0.5, 0.501, 0.5436], ["Si", 0.6661, 0.8312, 0.5541], ["Si", 0.498, 0.0043, 0.5533], ["Si", 0.6666, 0.3362, 0.555], ["Si", 0.8357, 0.6657, 0.5531], ["Si", 0.8329, 0.1664, 0.5555], ["C", 0.1685, 0.6686, 0.5396], ["C", 0.3334, 0.0034, 0.5391], ["C", 0.1642, 0.1669, 0.5402], ["C", 0.3332, 0.5035, 0.5393], ["C", 0.5011, 0.8367, 0.5409], ["C", 0.4991, 0.3328, 0.5398], ["C", 0.6686, 0.6673, 0.5393], ["C", 0.8318, 0.9993, 0.5412], ["C", 0.6671, 0.1692, 0.5415], ["C", 0.8322, 0.499, 0.54], ["C", 0.9995, 0.8334, 0.54], ["C", 0.9988, 0.3329, 0.5401], ["Si", 0.167, 0.6674, 0.5017], ["Si", 0.3332, 0.0004, 0.5016], ["Si", 0.1652, 0.1657, 0.502], ["Si", 0.3323, 0.5007, 0.5007], ["Si", 0.5003, 0.8347, 0.5023], ["Si", 0.5001, 0.332, 0.5011], ["Si", 0.6683, 0.668, 0.5009], ["Si", 0.833, 0.0003, 0.5028], ["Si", 0.6674, 0.1672, 0.5028], ["Si", 0.8333, 0.4995, 0.502], ["Si", 1.0, 0.8335, 0.5021], ["Si", 0.9986, 0.3321, 0.502], ["C", 0.1667, 0.5, 0.4891], ["C", 0.3333, 0.8333, 0.4891], ["C", 0.1667, 1.0, 0.4891], ["C", 0.3333, 0.3333, 0.4891], ["C", 0.5, 0.6667, 0.4891], ["C", 0.5, 0.1667, 0.4891], ["C", 0.6667, 0.5, 0.4891], ["C", 0.8333, 0.8333, 0.4891], ["C", 0.6667, 1.0, 0.4891], ["C", 0.8333, 0.3333, 0.4891], ["C", 0.0, 0.6667, 0.4891], ["C", 0.0, 0.1667, 0.4891], ["Si", 0.1667, 0.5, 0.4509], ["Si", 0.3333, 0.8333, 0.4509], ["Si", 0.1667, 1.0, 0.4509], ["Si", 0.3333, 0.3333, 0.4509], ["Si", 0.5, 0.6667, 0.4509], ["Si", 0.5, 0.1667, 0.4509], ["Si", 0.6667, 0.5, 0.4509], ["Si", 0.8333, 0.8333, 0.4509], ["Si", 0.6667, 1.0, 0.4509], ["Si", 0.8333, 0.3333, 0.4509], ["Si", 0.0, 0.6667, 0.4509], ["Si", 0.0, 0.1667, 0.4509], ["C", 0.1667, 0.6667, 0.4382], ["C", 0.3333, 0.0, 0.4382], ["C", 0.1667, 0.1667, 0.4382], ["C", 0.3333, 0.5, 0.4382], ["C", 0.5, 0.8333, 0.4382], ["C", 0.5, 0.3333, 0.4382], ["C", 0.6667, 0.6667, 0.4382], ["C", 0.8333, 0.0, 0.4382], ["C", 0.6667, 0.1667, 0.4382], ["C", 0.8333, 0.5, 0.4382], ["C", 0.0, 0.8333, 0.4382], ["C", 0.0, 0.3333, 0.4382], ["Si", 0.1667, 0.6667, 0.4002], ["Si", 0.3333, 0.0, 0.4002], ["Si", 0.1667, 0.1667, 0.4002], ["Si", 0.3333, 0.5, 0.4002], ["Si", 0.5, 0.8333, 0.4002], ["Si", 0.5, 0.3333, 0.4002], ["Si", 0.6667, 0.6667, 0.4002], ["Si", 0.8333, 0.0, 0.4002], ["Si", 0.6667, 0.1667, 0.4002], ["Si", 0.8333, 0.5, 0.4002], ["Si", 0.0, 0.8333, 0.4002], ["Si", 0.0, 0.3333, 0.4002], ["C", 1.0, 0.5, 0.3876], ["C", 0.1667, 0.8333, 0.3876], ["C", 0.0, 0.0, 0.3876], ["C", 0.1667, 0.3333, 0.3876], ["C", 0.3333, 0.6667, 0.3876], ["C", 0.3333, 0.1667, 0.3876], ["C", 0.5, 0.5, 0.3876], ["C", 0.6667, 0.8333, 0.3876], ["C", 0.5, 1.0, 0.3876], ["C", 0.6667, 0.3333, 0.3876], ["C", 0.8333, 0.6667, 0.3876], ["C", 0.8333, 0.1667, 0.3876], ["Si", 1.0, 0.5, 0.3494], ["Si", 0.1667, 0.8333, 0.3494], ["Si", 0.0, 0.0, 0.3494], ["Si", 0.1667, 0.3333, 0.3494], ["Si", 0.3333, 0.6667, 0.3494], ["Si", 0.3333, 0.1667, 0.3494], ["Si", 0.5, 0.5, 0.3494], ["Si", 0.6667, 0.8333, 0.3494], ["Si", 0.5, 1.0, 0.3494], ["Si", 0.6667, 0.3333, 0.3494], ["Si", 0.8333, 0.6667, 0.3494], ["Si", 0.8333, 0.1667, 0.3494], ["C", 0.1667, 0.6667, 0.3367], ["C", 0.3333, 0.0, 0.3367], ["C", 0.1667, 0.1667, 0.3367], ["C", 0.3333, 0.5, 0.3367], ["C", 0.5, 0.8333, 0.3367], ["C", 0.5, 0.3333, 0.3367], ["C", 0.6667, 0.6667, 0.3367], ["C", 0.8333, 0.0, 0.3367], ["C", 0.6667, 0.1667, 0.3367], ["C", 0.8333, 0.5, 0.3367], ["C", 0.0, 0.8333, 0.3367], ["C", 0.0, 0.3333, 0.3367], ["H", 0.1667, 0.6667, 0.3151], ["H", 0.3333, 0.0, 0.3151], ["H", 0.1667, 0.1667, 0.3151], ["H", 0.3333, 0.5, 0.3151], ["H", 0.5, 0.8333, 0.3151], ["H", 0.5, 0.3333, 0.3151], ["H", 0.6667, 0.6667, 0.3151], ["H", 0.8333, 0.0, 0.3151], ["H", 0.6667, 0.1667, 0.3151], ["H", 0.8333, 0.5, 0.3151], ["H", 0.0, 0.8333, 0.3151], ["H", 0.0, 0.3333, 0.3151], ["Si", 0.0038, 0.5033, 0.9992], ["Si", 0.1701, 0.8366, 0.9992], ["Si", 0.9951, 0.9988, 0.999], ["Si", 0.1662, 0.3325, 0.9977], ["Si", 0.3348, 0.6655, 0.0008], ["Si", 0.332, 0.1673, 0.9977], ["Si", 0.4987, 0.5007, 0.0016], ["Si", 0.6674, 0.8341, 0.0102], ["Si", 0.5016, 0.0032, 0.9987], ["Si", 0.6677, 0.3384, 0.9996], ["Si", 0.8387, 0.6713, 0.9995], ["Si", 0.8304, 0.1697, 0.9993], ["C", 0.1692, 0.6688, 0.0128], ["C", 0.335, 0.0022, 0.0119], ["C", 0.1645, 0.1659, 0.0115], ["C", 0.3325, 0.4992, 0.0128], ["C", 0.4997, 0.8345, 0.0131], ["C", 0.4995, 0.3341, 0.0125], ["C", 0.6696, 0.667, 0.0137], ["C", 0.8326, 0.0038, 0.0137], ["C", 0.6658, 0.1704, 0.0122], ["C", 0.8364, 0.5033, 0.0121], ["C", 0.0023, 0.8356, 0.0121], ["C", 0.0002, 0.3345, 0.0116], ["Si", 0.1665, 0.6667, 0.0507], ["Si", 0.3335, 0.001, 0.0501], ["Si", 0.1667, 0.1665, 0.0498], ["Si", 0.332, 0.4987, 0.0508], ["Si", 0.4987, 0.8338, 0.0518], ["Si", 0.4991, 0.3323, 0.0505], ["Si", 0.6675, 0.6656, 0.0521], ["Si", 0.8347, 0.0022, 0.0519], ["Si", 0.6663, 0.1681, 0.0504], ["Si", 0.8344, 0.5004, 0.0504], ["Si", 0.0012, 0.8339, 0.0504], ["Si", 0.0002, 0.3338, 0.0501], ["C", 0.1667, 0.5, 0.0633], ["C", 0.3333, 0.8333, 0.0633], ["C", 0.1667, 1.0, 0.0633], ["C", 0.3333, 0.3333, 0.0633], ["C", 0.5, 0.6667, 0.0633], ["C", 0.5, 0.1667, 0.0633], ["C", 0.6667, 0.5, 0.0633], ["C", 0.8333, 0.8333, 0.0633], ["C", 0.6667, 1.0, 0.0633], ["C", 0.8333, 0.3333, 0.0633], ["C", 0.0, 0.6667, 0.0633], ["C", 0.0, 0.1667, 0.0633], ["Si", 0.1667, 0.5, 0.1015], ["Si", 0.3333, 0.8333, 0.1015], ["Si", 0.1667, 1.0, 0.1015], ["Si", 0.3333, 0.3333, 0.1015], ["Si", 0.5, 0.6667, 0.1015], ["Si", 0.5, 0.1667, 0.1015], ["Si", 0.6667, 0.5, 0.1015], ["Si", 0.8333, 0.8333, 0.1015], ["Si", 0.6667, 1.0, 0.1015], ["Si", 0.8333, 0.3333, 0.1015], ["Si", 0.0, 0.6667, 0.1015], ["Si", 0.0, 0.1667, 0.1015], ["C", 0.1667, 0.6667, 0.1142], ["C", 0.3333, 0.0, 0.1142], ["C", 0.1667, 0.1667, 0.1142], ["C", 0.3333, 0.5, 0.1142], ["C", 0.5, 0.8333, 0.1142], ["C", 0.5, 0.3333, 0.1142], ["C", 0.6667, 0.6667, 0.1142], ["C", 0.8333, 0.0, 0.1142], ["C", 0.6667, 0.1667, 0.1142], ["C", 0.8333, 0.5, 0.1142], ["C", 0.0, 0.8333, 0.1142], ["C", 0.0, 0.3333, 0.1142], ["Si", 0.1667, 0.6667, 0.1523], ["Si", 0.3333, 0.0, 0.1523], ["Si", 0.1667, 0.1667, 0.1523], ["Si", 0.3333, 0.5, 0.1523], ["Si", 0.5, 0.8333, 0.1523], ["Si", 0.5, 0.3333, 0.1523], ["Si", 0.6667, 0.6667, 0.1523], ["Si", 0.8333, 0.0, 0.1523], ["Si", 0.6667, 0.1667, 0.1523], ["Si", 0.8333, 0.5, 0.1523], ["Si", 0.0, 0.8333, 0.1523], ["Si", 0.0, 0.3333, 0.1523], ["C", 1.0, 0.5, 0.1649], ["C", 0.1667, 0.8333, 0.1649], ["C", 0.0, 0.0, 0.1649], ["C", 0.1667, 0.3333, 0.1649], ["C", 0.3333, 0.6667, 0.1649], ["C", 0.3333, 0.1667, 0.1649], ["C", 0.5, 0.5, 0.1649], ["C", 0.6667, 0.8333, 0.1649], ["C", 0.5, 1.0, 0.1649], ["C", 0.6667, 0.3333, 0.1649], ["C", 0.8333, 0.6667, 0.1649], ["C", 0.8333, 0.1667, 0.1649], ["Si", 1.0, 0.5, 0.203], ["Si", 0.1667, 0.8333, 0.203], ["Si", 0.0, 0.0, 0.203], ["Si", 0.1667, 0.3333, 0.203], ["Si", 0.3333, 0.6667, 0.203], ["Si", 0.3333, 0.1667, 0.203], ["Si", 0.5, 0.5, 0.203], ["Si", 0.6667, 0.8333, 0.203], ["Si", 0.5, 1.0, 0.203], ["Si", 0.6667, 0.3333, 0.203], ["Si", 0.8333, 0.6667, 0.203], ["Si", 0.8333, 0.1667, 0.203], ["C", 0.1667, 0.6667, 0.2157], ["C", 0.3333, 0.0, 0.2157], ["C", 0.1667, 0.1667, 0.2157], ["C", 0.3333, 0.5, 0.2157], ["C", 0.5, 0.8333, 0.2157], ["C", 0.5, 0.3333, 0.2157], ["C", 0.6667, 0.6667, 0.2157], ["C", 0.8333, 0.0, 0.2157], ["C", 0.6667, 0.1667, 0.2157], ["C", 0.8333, 0.5, 0.2157], ["C", 0.0, 0.8333, 0.2157], ["C", 0.0, 0.3333, 0.2157], ["H", 0.1667, 0.6667, 0.2373], ["H", 0.3333, 0.0, 0.2373], ["H", 0.1667, 0.1667, 0.2373], ["H", 0.3333, 0.5, 0.2373], ["H", 0.5, 0.8333, 0.2373], ["H", 0.5, 0.3333, 0.2373], ["H", 0.6667, 0.6667, 0.2373], ["H", 0.8333, 0.0, 0.2373], ["H", 0.6667, 0.1667, 0.2373], ["H", 0.8333, 0.5, 0.2373], ["H", 0.0, 0.8333, 0.2373], ["H", 0.0, 0.3333, 0.2373], ["Al", 0.1883, 0.6779, 0.9541], ["Ba", 0.6131, 0.9387, 0.6218], ["O", 0.6476, 0.7602, 0.7827], ["O", 0.214, 0.494, 0.7561], ["O", 0.1544, 0.8706, 0.8997], ["Ba", 0.4794, 0.5373, 0.7553], ["O", 0.1559, 0.6965, 0.7258], ["Ba", 0.2348, 0.1113, 0.7607], ["O", 0.8208, 0.6637, 0.9667], ["O", 0.4002, 0.6566, 0.7124], ["O", 0.641, 0.5264, 0.9194], ["O", 0.5099, 0.994, 0.9666], ["O", 0.386, 0.1509, 0.7174], ["O", 0.183, 0.8502, 0.5846], ["O", 0.2829, 0.9999, 0.6337], ["O", 0.6567, 0.3455, 0.5871], ["O", 0.766, 0.2563, 0.7883], ["O", 0.7266, 0.5843, 0.7276], ["Ba", 0.7111, 0.0111, 0.764], ["Al", 0.4827, 0.9715, 0.8672], ["O", 0.1839, 0.2928, 0.8998], ["Ba", 0.8816, 0.1365, 0.8654], ["Ba", 0.3283, 0.2884, 0.8571], ["O", 0.0247, 0.5222, 0.9658], ["O", 0.8291, 0.1059, 0.6588], ["Al", 0.6986, 0.0997, 0.682], ["O", 0.8627, 0.6688, 0.8608], ["Ba", 0.6925, 0.9064, 0.9458], ["O", 0.6547, 0.8023, 0.586], ["O", 0.6163, 0.9607, 0.8486], ["O", 0.6702, 0.3608, 0.9663], ["O", 0.103, 0.4464, 0.699], ["Ba", 0.9975, 0.8028, 0.6214], ["Ba", 0.8175, 0.4438, 0.8363], ["O", 0.0699, 0.565, 0.8217], ["O", 0.1055, 0.2579, 0.8351], ["O", 0.5291, 0.6828, 0.6484], ["Ba", 0.9037, 0.5436, 0.6934], ["Al", 0.665, 0.5152, 0.9534], ["O", 0.7182, 0.2726, 0.688], ["O", 0.0147, 0.5087, 0.5847], ["Ba", 0.0056, 0.1895, 0.7054], ["Ba", 0.6435, 0.3196, 0.7416], ["Ba", 0.408, 0.9186, 0.7203], ["Ba", 0.5912, 0.558, 0.6115], ["Ba", 0.1761, 0.5062, 0.8625], ["Ba", 0.4792, 0.7401, 0.8193], ["Ba", 0.8799, 0.8011, 0.7636], ["Ba", 0.5112, 0.1353, 0.8066], ["Ba", 0.2972, 0.6565, 0.662], ["O", 0.3125, 0.7978, 0.8635], ["Ba", 0.9194, 0.6076, 0.9073], ["O", 0.9571, 0.9812, 0.9677], ["Al", 0.3251, 0.0118, 0.5999], ["O", 0.3324, 0.1661, 0.5853], ["O", 0.8463, 0.9842, 0.9065], ["O", 0.4502, 0.5608, 0.8561], ["O", 0.337, 0.6707, 0.9678], ["O", 0.8069, 0.5837, 0.6492], ["Ba", 0.0374, 0.177, 0.6216], ["Ba", 0.5068, 0.1576, 0.9316], ["Ba", 0.4517, 0.1869, 0.6688], ["O", 0.4705, 0.9389, 0.9034], ["O", 0.1205, 0.4616, 0.6313], ["O", 0.3263, 0.657, 0.5862], ["Al", 0.2144, 0.5653, 0.7239], ["O", 0.4368, 0.9298, 0.7747], ["O", 0.1001, 0.8897, 0.7929], ["O", 0.206, 0.6555, 0.9192], ["O", 0.0012, 0.9961, 0.587], ["O", 0.9055, 0.3856, 0.8822], ["O", 0.3341, 0.1674, 0.9652], ["O", 0.9843, 0.0875, 0.7532], ["Ba", 0.6825, 0.7238, 0.879], ["O", 0.819, 0.1579, 0.9671], ["Ba", 0.3613, 0.4942, 0.9284], ["Ba", 0.1094, 0.8497, 0.8432], ["O", 0.4549, 0.115, 0.8586], ["O", 0.1725, 0.3394, 0.9653], ["O", 0.172, 0.8235, 0.9662], ["Ba", 0.8288, 0.3732, 0.6236], ["Al", 0.2815, 0.8153, 0.8988], ["Al", 0.1671, 0.5069, 0.5982], ["O", 0.8362, 0.1686, 0.5884], ["O", 0.4682, 0.3134, 0.7785], ["O", 0.8297, 0.6604, 0.5853], ["O", 0.7186, 0.0231, 0.7126], ["Ba", 0.0336, 0.3116, 0.7903], ["O", 0.518, 0.5184, 0.969], ["Ba", 0.1107, 0.0471, 0.9277], ["O", 0.1793, 0.3582, 0.5845], ["Ba", 0.6547, 0.7422, 0.6908], ["Ba", 0.9785, 0.3066, 0.9303], ["Ba", 0.1791, 0.7142, 0.7783], ["O", 0.4785, 0.0057, 0.5864], ["O", 0.5193, 0.9862, 0.6706]]}, "structure_after_r2scan": {"lattice_angstrom": [[9.228, 5.328, 0.0], [-9.228, 5.328, 0.0], [0.0, 0.0, 49.604]], "sites_fractional": [["Si", 0.9997, 0.5013, 0.5516], ["Si", 0.1669, 0.835, 0.5519], ["Si", 0.9973, 0.9986, 0.5546], ["Si", 0.1646, 0.3327, 0.552], ["Si", 0.3345, 0.671, 0.553], ["Si", 0.3292, 0.1665, 0.5523], ["Si", 0.4986, 0.4996, 0.5425], ["Si", 0.6652, 0.8318, 0.5538], ["Si", 0.4974, 0.0031, 0.553], ["Si", 0.6653, 0.3351, 0.5543], ["Si", 0.8346, 0.664, 0.5537], ["Si", 0.8307, 0.1663, 0.5555], ["C", 0.1678, 0.6683, 0.5395], ["C", 0.3326, 0.0022, 0.539], ["C", 0.1638, 0.1666, 0.5402], ["C", 0.3317, 0.502, 0.5392], ["C", 0.5, 0.8358, 0.5408], ["C", 0.4978, 0.3318, 0.5393], ["C", 0.6678, 0.6668, 0.5395], ["C", 0.8314, 0.9997, 0.5412], ["C", 0.6658, 0.1683, 0.5412], ["C", 0.8322, 0.4988, 0.5399], ["C", 0.9982, 0.8328, 0.5404], ["C", 0.9978, 0.3321, 0.5401], ["Si", 0.1671, 0.6676, 0.5018], ["Si", 0.3329, 0.0001, 0.5017], ["Si", 0.165, 0.1656, 0.5021], ["Si", 0.3319, 0.5004, 0.5006], ["Si", 0.5, 0.8346, 0.5023], ["Si", 0.4998, 0.3317, 0.5008], ["Si", 0.6684, 0.6678, 0.5009], ["Si", 0.8328, 0.0004, 0.5029], ["Si", 0.6673, 0.167, 0.5027], ["Si", 0.8335, 0.4995, 0.5021], ["Si", 0.9997, 0.8331, 0.5024], ["Si", 0.9984, 0.3317, 0.5022], ["C", 0.1667, 0.5, 0.4891], ["C", 0.3333, 0.8333, 0.4891], ["C", 0.1667, 1.0, 0.4891], ["C", 0.3333, 0.3333, 0.4891], ["C", 0.5, 0.6667, 0.4891], ["C", 0.5, 0.1667, 0.4891], ["C", 0.6667, 0.5, 0.4891], ["C", 0.8333, 0.8333, 0.4891], ["C", 0.6667, 1.0, 0.4891], ["C", 0.8333, 0.3333, 0.4891], ["C", 0.0, 0.6667, 0.4891], ["C", 0.0, 0.1667, 0.4891], ["Si", 0.1667, 0.5, 0.4509], ["Si", 0.3333, 0.8333, 0.4509], ["Si", 0.1667, 1.0, 0.4509], ["Si", 0.3333, 0.3333, 0.4509], ["Si", 0.5, 0.6667, 0.4509], ["Si", 0.5, 0.1667, 0.4509], ["Si", 0.6667, 0.5, 0.4509], ["Si", 0.8333, 0.8333, 0.4509], ["Si", 0.6667, 1.0, 0.4509], ["Si", 0.8333, 0.3333, 0.4509], ["Si", 0.0, 0.6667, 0.4509], ["Si", 0.0, 0.1667, 0.4509], ["C", 0.1667, 0.6667, 0.4382], ["C", 0.3333, 0.0, 0.4382], ["C", 0.1667, 0.1667, 0.4382], ["C", 0.3333, 0.5, 0.4382], ["C", 0.5, 0.8333, 0.4382], ["C", 0.5, 0.3333, 0.4382], ["C", 0.6667, 0.6667, 0.4382], ["C", 0.8333, 0.0, 0.4382], ["C", 0.6667, 0.1667, 0.4382], ["C", 0.8333, 0.5, 0.4382], ["C", 0.0, 0.8333, 0.4382], ["C", 0.0, 0.3333, 0.4382], ["Si", 0.1667, 0.6667, 0.4002], ["Si", 0.3333, 0.0, 0.4002], ["Si", 0.1667, 0.1667, 0.4002], ["Si", 0.3333, 0.5, 0.4002], ["Si", 0.5, 0.8333, 0.4002], ["Si", 0.5, 0.3333, 0.4002], ["Si", 0.6667, 0.6667, 0.4002], ["Si", 0.8333, 0.0, 0.4002], ["Si", 0.6667, 0.1667, 0.4002], ["Si", 0.8333, 0.5, 0.4002], ["Si", 0.0, 0.8333, 0.4002], ["Si", 0.0, 0.3333, 0.4002], ["C", 1.0, 0.5, 0.3876], ["C", 0.1667, 0.8333, 0.3876], ["C", 0.0, 0.0, 0.3876], ["C", 0.1667, 0.3333, 0.3876], ["C", 0.3333, 0.6667, 0.3876], ["C", 0.3333, 0.1667, 0.3876], ["C", 0.5, 0.5, 0.3876], ["C", 0.6667, 0.8333, 0.3876], ["C", 0.5, 1.0, 0.3876], ["C", 0.6667, 0.3333, 0.3876], ["C", 0.8333, 0.6667, 0.3876], ["C", 0.8333, 0.1667, 0.3876], ["Si", 1.0, 0.5, 0.3494], ["Si", 0.1667, 0.8333, 0.3494], ["Si", 0.0, 0.0, 0.3494], ["Si", 0.1667, 0.3333, 0.3494], ["Si", 0.3333, 0.6667, 0.3494], ["Si", 0.3333, 0.1667, 0.3494], ["Si", 0.5, 0.5, 0.3494], ["Si", 0.6667, 0.8333, 0.3494], ["Si", 0.5, 1.0, 0.3494], ["Si", 0.6667, 0.3333, 0.3494], ["Si", 0.8333, 0.6667, 0.3494], ["Si", 0.8333, 0.1667, 0.3494], ["C", 0.1667, 0.6667, 0.3367], ["C", 0.3333, 0.0, 0.3367], ["C", 0.1667, 0.1667, 0.3367], ["C", 0.3333, 0.5, 0.3367], ["C", 0.5, 0.8333, 0.3367], ["C", 0.5, 0.3333, 0.3367], ["C", 0.6667, 0.6667, 0.3367], ["C", 0.8333, 0.0, 0.3367], ["C", 0.6667, 0.1667, 0.3367], ["C", 0.8333, 0.5, 0.3367], ["C", 0.0, 0.8333, 0.3367], ["C", 0.0, 0.3333, 0.3367], ["H", 0.1667, 0.6667, 0.3151], ["H", 0.3333, 0.0, 0.3151], ["H", 0.1667, 0.1667, 0.3151], ["H", 0.3333, 0.5, 0.3151], ["H", 0.5, 0.8333, 0.3151], ["H", 0.5, 0.3333, 0.3151], ["H", 0.6667, 0.6667, 0.3151], ["H", 0.8333, 0.0, 0.3151], ["H", 0.6667, 0.1667, 0.3151], ["H", 0.8333, 0.5, 0.3151], ["H", 0.0, 0.8333, 0.3151], ["H", 0.0, 0.3333, 0.3151], ["Si", 0.0034, 0.5015, 0.9989], ["Si", 0.1696, 0.8344, 0.9988], ["Si", 0.9955, 0.9981, 0.9991], ["Si", 0.167, 0.3314, 0.998], ["Si", 0.3352, 0.6642, 0.0008], ["Si", 0.3326, 0.166, 0.9974], ["Si", 0.4986, 0.4996, 0.0015], ["Si", 0.6673, 0.8333, 0.01], ["Si", 0.5009, 0.0014, 0.9988], ["Si", 0.6674, 0.3361, 0.9999], ["Si", 0.8382, 0.6696, 0.9994], ["Si", 0.8289, 0.1674, 0.9992], ["C", 0.1689, 0.6674, 0.0126], ["C", 0.3342, 0.0005, 0.0117], ["C", 0.1654, 0.165, 0.0114], ["C", 0.3327, 0.4983, 0.0129], ["C", 0.4995, 0.8331, 0.0132], ["C", 0.4992, 0.333, 0.0125], ["C", 0.6694, 0.6664, 0.0136], ["C", 0.8326, 0.0027, 0.0137], ["C", 0.6652, 0.1688, 0.0124], ["C", 0.8364, 0.5019, 0.012], ["C", 0.0024, 0.8344, 0.0118], ["C", 0.9998, 0.333, 0.0114], ["Si", 0.1665, 0.6663, 0.0505], ["Si", 0.3333, 0.0007, 0.0499], ["Si", 0.1668, 0.1662, 0.0497], ["Si", 0.332, 0.4985, 0.0507], ["Si", 0.4987, 0.8335, 0.0518], ["Si", 0.4988, 0.332, 0.0504], ["Si", 0.6674, 0.6657, 0.052], ["Si", 0.8343, 0.0018, 0.0518], ["Si", 0.6661, 0.1678, 0.0504], ["Si", 0.8346, 0.5003, 0.0503], ["Si", 0.0014, 0.8335, 0.0502], ["Si", 0.9998, 0.3335, 0.0499], ["C", 0.1667, 0.5, 0.0633], ["C", 0.3333, 0.8333, 0.0633], ["C", 0.1667, 1.0, 0.0633], ["C", 0.3333, 0.3333, 0.0633], ["C", 0.5, 0.6667, 0.0633], ["C", 0.5, 0.1667, 0.0633], ["C", 0.6667, 0.5, 0.0633], ["C", 0.8333, 0.8333, 0.0633], ["C", 0.6667, 1.0, 0.0633], ["C", 0.8333, 0.3333, 0.0633], ["C", 0.0, 0.6667, 0.0633], ["C", 0.0, 0.1667, 0.0633], ["Si", 0.1667, 0.5, 0.1015], ["Si", 0.3333, 0.8333, 0.1015], ["Si", 0.1667, 1.0, 0.1015], ["Si", 0.3333, 0.3333, 0.1015], ["Si", 0.5, 0.6667, 0.1015], ["Si", 0.5, 0.1667, 0.1015], ["Si", 0.6667, 0.5, 0.1015], ["Si", 0.8333, 0.8333, 0.1015], ["Si", 0.6667, 1.0, 0.1015], ["Si", 0.8333, 0.3333, 0.1015], ["Si", 0.0, 0.6667, 0.1015], ["Si", 0.0, 0.1667, 0.1015], ["C", 0.1667, 0.6667, 0.1142], ["C", 0.3333, 0.0, 0.1142], ["C", 0.1667, 0.1667, 0.1142], ["C", 0.3333, 0.5, 0.1142], ["C", 0.5, 0.8333, 0.1142], ["C", 0.5, 0.3333, 0.1142], ["C", 0.6667, 0.6667, 0.1142], ["C", 0.8333, 0.0, 0.1142], ["C", 0.6667, 0.1667, 0.1142], ["C", 0.8333, 0.5, 0.1142], ["C", 0.0, 0.8333, 0.1142], ["C", 0.0, 0.3333, 0.1142], ["Si", 0.1667, 0.6667, 0.1523], ["Si", 0.3333, 0.0, 0.1523], ["Si", 0.1667, 0.1667, 0.1523], ["Si", 0.3333, 0.5, 0.1523], ["Si", 0.5, 0.8333, 0.1523], ["Si", 0.5, 0.3333, 0.1523], ["Si", 0.6667, 0.6667, 0.1523], ["Si", 0.8333, 0.0, 0.1523], ["Si", 0.6667, 0.1667, 0.1523], ["Si", 0.8333, 0.5, 0.1523], ["Si", 0.0, 0.8333, 0.1523], ["Si", 0.0, 0.3333, 0.1523], ["C", 1.0, 0.5, 0.1649], ["C", 0.1667, 0.8333, 0.1649], ["C", 0.0, 0.0, 0.1649], ["C", 0.1667, 0.3333, 0.1649], ["C", 0.3333, 0.6667, 0.1649], ["C", 0.3333, 0.1667, 0.1649], ["C", 0.5, 0.5, 0.1649], ["C", 0.6667, 0.8333, 0.1649], ["C", 0.5, 1.0, 0.1649], ["C", 0.6667, 0.3333, 0.1649], ["C", 0.8333, 0.6667, 0.1649], ["C", 0.8333, 0.1667, 0.1649], ["Si", 1.0, 0.5, 0.203], ["Si", 0.1667, 0.8333, 0.203], ["Si", 0.0, 0.0, 0.203], ["Si", 0.1667, 0.3333, 0.203], ["Si", 0.3333, 0.6667, 0.203], ["Si", 0.3333, 0.1667, 0.203], ["Si", 0.5, 0.5, 0.203], ["Si", 0.6667, 0.8333, 0.203], ["Si", 0.5, 1.0, 0.203], ["Si", 0.6667, 0.3333, 0.203], ["Si", 0.8333, 0.6667, 0.203], ["Si", 0.8333, 0.1667, 0.203], ["C", 0.1667, 0.6667, 0.2157], ["C", 0.3333, 0.0, 0.2157], ["C", 0.1667, 0.1667, 0.2157], ["C", 0.3333, 0.5, 0.2157], ["C", 0.5, 0.8333, 0.2157], ["C", 0.5, 0.3333, 0.2157], ["C", 0.6667, 0.6667, 0.2157], ["C", 0.8333, 0.0, 0.2157], ["C", 0.6667, 0.1667, 0.2157], ["C", 0.8333, 0.5, 0.2157], ["C", 0.0, 0.8333, 0.2157], ["C", 0.0, 0.3333, 0.2157], ["H", 0.1667, 0.6667, 0.2373], ["H", 0.3333, 0.0, 0.2373], ["H", 0.1667, 0.1667, 0.2373], ["H", 0.3333, 0.5, 0.2373], ["H", 0.5, 0.8333, 0.2373], ["H", 0.5, 0.3333, 0.2373], ["H", 0.6667, 0.6667, 0.2373], ["H", 0.8333, 0.0, 0.2373], ["H", 0.6667, 0.1667, 0.2373], ["H", 0.8333, 0.5, 0.2373], ["H", 0.0, 0.8333, 0.2373], ["H", 0.0, 0.3333, 0.2373], ["Al", 0.1895, 0.6736, 0.9539], ["Ba", 0.5952, 0.9206, 0.6227], ["O", 0.6868, 0.7321, 0.7843], ["O", 0.2245, 0.4383, 0.7565], ["O", 0.159, 0.8628, 0.8967], ["Ba", 0.5104, 0.5201, 0.7548], ["O", 0.1656, 0.6476, 0.7275], ["Ba", 0.2422, 0.122, 0.761], ["O", 0.8193, 0.6601, 0.9665], ["O", 0.4161, 0.6223, 0.7141], ["O", 0.6392, 0.508, 0.9196], ["O", 0.5081, 0.9889, 0.9668], ["O", 0.3975, 0.1139, 0.7223], ["O", 0.1825, 0.8497, 0.5846], ["O", 0.2905, 0.9949, 0.6335], ["O", 0.6505, 0.3445, 0.5862], ["O", 0.7589, 0.2124, 0.7902], ["O", 0.7488, 0.5496, 0.7276], ["Ba", 0.7336, 0.9827, 0.7661], ["Al", 0.5043, 0.9527, 0.8677], ["O", 0.1815, 0.2703, 0.9002], ["Ba", 0.8903, 0.1188, 0.8676], ["Ba", 0.3272, 0.2624, 0.8587], ["O", 0.0249, 0.5189, 0.9655], ["O", 0.8164, 0.0322, 0.6637], ["Al", 0.6999, 0.0799, 0.682], ["O", 0.854, 0.64, 0.861], ["Ba", 0.6904, 0.8958, 0.9471], ["O", 0.6529, 0.8037, 0.5857], ["O", 0.631, 0.9152, 0.8527], ["O", 0.67, 0.3556, 0.9666], ["O", 0.1251, 0.4067, 0.6986], ["Ba", 0.9973, 0.8114, 0.6214], ["Ba", 0.7865, 0.3979, 0.8397], ["O", 0.0549, 0.5366, 0.8214], ["O", 0.1104, 0.2432, 0.8358], ["O", 0.526, 0.654, 0.6455], ["Ba", 0.9175, 0.5079, 0.6943], ["Al", 0.6645, 0.5086, 0.9538], ["O", 0.7226, 0.252, 0.6729], ["O", 0.0156, 0.5091, 0.5844], ["Ba", 0.9994, 0.1444, 0.7053], ["Ba", 0.6581, 0.2826, 0.7444], ["Ba", 0.4221, 0.8825, 0.7241], ["Ba", 0.5598, 0.5446, 0.605], ["Ba", 0.1765, 0.4928, 0.8631], ["Ba", 0.508, 0.7131, 0.8185], ["Ba", 0.9075, 0.7578, 0.7636], ["Ba", 0.4898, 0.0831, 0.8057], ["Ba", 0.3037, 0.6309, 0.6655], ["O", 0.3237, 0.7906, 0.8628], ["Ba", 0.92, 0.5943, 0.9075], ["O", 0.9575, 0.9821, 0.9678], ["Al", 0.3269, 0.0106, 0.5995], ["O", 0.3333, 0.1646, 0.585], ["O", 0.8448, 0.9612, 0.908], ["O", 0.4396, 0.5276, 0.8592], ["O", 0.3382, 0.668, 0.9677], ["O", 0.8369, 0.6142, 0.6562], ["Ba", 0.0135, 0.1738, 0.6218], ["Ba", 0.5139, 0.1523, 0.9318], ["Ba", 0.4443, 0.1522, 0.6718], ["O", 0.4763, 0.9263, 0.9039], ["O", 0.1159, 0.4627, 0.6318], ["O", 0.3264, 0.653, 0.5861], ["Al", 0.2295, 0.52, 0.7251], ["O", 0.4573, 0.8634, 0.7792], ["O", 0.1628, 0.8989, 0.792], ["O", 0.2066, 0.65, 0.9188], ["O", 0.0012, 0.0009, 0.5871], ["O", 0.9074, 0.3689, 0.8839], ["O", 0.3368, 0.1655, 0.9648], ["O", 0.9708, 0.0077, 0.7484], ["Ba", 0.679, 0.7065, 0.8802], ["O", 0.8128, 0.152, 0.967], ["Ba", 0.3596, 0.4796, 0.9283], ["Ba", 0.0999, 0.8087, 0.8418], ["O", 0.515, 0.1154, 0.8575], ["O", 0.1755, 0.3385, 0.9656], ["O", 0.1707, 0.8191, 0.9656], ["Ba", 0.8228, 0.3969, 0.623], ["Al", 0.2875, 0.8088, 0.8979], ["Al", 0.1652, 0.5061, 0.5987], ["O", 0.8305, 0.169, 0.5884], ["O", 0.4936, 0.2953, 0.7801], ["O", 0.8237, 0.6541, 0.5861], ["O", 0.732, 0.0799, 0.7174], ["Ba", 0.0318, 0.309, 0.7939], ["O", 0.5199, 0.5178, 0.9688], ["Ba", 0.1108, 0.0278, 0.9286], ["O", 0.1772, 0.3571, 0.5849], ["Ba", 0.6882, 0.7065, 0.6836], ["Ba", 0.981, 0.2937, 0.9315], ["Ba", 0.1947, 0.6874, 0.7789], ["O", 0.479, 0.0029, 0.5861], ["O", 0.5158, 0.9508, 0.6749]]}, "definitions": "The barrier for holes is the channel's valence edge less the insulator's, and that for electrons is the insulator's conduction edge less the channel's. By our own rule, the glass's valence edge passes over one filled level for every 20 anions, which in oxides usually puts it 0.2 to 0.7 eV under the highest, and with nitrogen can put it further. Its conduction edge passes over up to as many empty levels that are spread over fewer than ten atoms.", "run_times": ["r²SCAN and HSE06 on the channel's crystal (8 atoms): 8 s on 16 vCPUs (Intel Xeon).", "melt, quench and vibrations of the glass with PET-MAD, 6 runs (105 atoms): 2,397 to 2,538 s each on 4 vCPUs (AMD EPYC).", "r²SCAN relaxation of the glass in the DFT code, 6 runs (105 atoms): 205 to 1,038 s each on 16 vCPUs (AMD EPYC, Intel Xeon).", "levels of the glass in the DFT code, once with HSE06 and twice with dielectric-dependent PBE0, 6 runs (105 atoms): 529 to 970 s each on 16 vCPUs (AMD EPYC, Intel Xeon).", "melt and quench of the insulator on the channel with PET-MAD, 10 runs (264 atoms): 744 to 1,580 s each on 16 vCPUs (AMD EPYC, Intel Xeon).", "r²SCAN relaxation of the stack in the DFT code, 10 runs (360 atoms): 208 to 429 s each on 16 vCPUs (AMD EPYC, Intel Xeon)."]}